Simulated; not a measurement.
{"fragment": "SiH2CH3", "formula": "SiCH5", "covered_by": "C6H6*, 3 in the cell, or 1.8 a nm²", "abbreviations": {"C6H6": "benzene, C6H6"}, "face": "tetragonal MoSi₂(112)", "about": "Part of a network of reactions for the thermal atomic layer deposition of MoSi2 on itself. The slab was cut from the crystal at rev-vdW-DF2's lattice (a = 3.215, c = 7.867 Å), and is 8.3 Å thick, with its lowest 57% of atoms held and Si outermost. In rev-vdW-DF2 it had the lowest surface energy of 19 endings of 9 low-index faces that aren't polar, each in its smallest cell, at chemical potentials midway between those of the film's equilibria with its two neighbouring solids. In rev-vdW-DF2's tests of this slab with Cl, CO and an adatom, a finer k-mesh than the energies' moved an energy of adsorption by up to 0.02 eV (1.8%), a wider cell (where the site was the same) by 0.03 eV (2.3%), and more held layers by 0.09 eV (7.4%), where the percentages are of those energies' mean size. Its outer atoms shift off their symmetric places, in patterns that lie within 0.02 eV a cell of one another. The film is taken to be this form of the crystal, though it may grow in another, or be amorphous.", "method": "Plane-wave PAW DFT in our DFT code. rev-vdW-DF2 made the structures and vibrations, from starts that learned potentials proposed, and r²SCAN+rVV10, optB88-vdW and RPBE are single points on those structures. optB88-vdW is close kin to rev-vdW-DF2, so their agreement shows little. RPBE has no dispersion, so it binds large fragments too weakly, to the slab and to each other. A star marks what is adsorbed. Energies are electronic, with no zero-point energy unless they say so. PET-MAD ran with D3 dispersion. The slab is Mo32Si80, with its lowest 64 atoms held, in a cell of 1.65 nm² by 25 Å, with a dipole correction. Its k-mesh is 2×2 shifted for structures and 2×2 shifted for energies, which are extrapolated from a Gaussian smearing of 0.2 eV. Each energy had a search for lower electronic states. rev-vdW-DF2's also tested for a magnet, and the other methods have spin only where it found one. In a bond or a structure the slab's atoms are marked (s) and the layer's (l), and z is from the slab's highest atom under the layer alone. Atoms count as bonded within 1.22 times the sum of their covalent radii plus 0.1 Å, and hollows of different stacking aren't told apart. Wavenumbers are with the slab held still, so by the reduced mass the stretch of a bond to one of its atoms is too low, by up to about half where that atom is much the lighter. The layer is held still too, so the stretch of a heavy atom's bond to one of its light atoms can be several times too low. The layer's copies are spectators, and whatever the equation names is added to them. Every structure has that same count, which stay whole on the slab but are arranged anew, and its energy is taken against the layer alone, as its own search arranged it, which needn't be the lowest way. What is added can squeeze the spectators into the rest of a small cell, which can cost more than on a wide face at this coverage. Only a metal atom that is added, bare or in a complex, may bond to spectators, and not if one of its ligands is their like. Any other bond to one counts as another species, and so as another step. Whether such a layer would form, or last at a process's temperature, isn't tested here.", "the_layer_alone_in_rev-vdW-DF2": {"copies_by_their_bonds": {"C to 1 Si (×2)": 3}}, "known_errors": ["Against 9 binding energies of H, O and small molecules on Ru, Rh and Ir, derived from measurements, the mean absolute error was 0.33 eV (29% of the mean size) in rev-vdW-DF2, 0.49 (43%) in r²SCAN+rVV10, 0.33 (29%) in optB88-vdW and 0.29 (25%) in RPBE. In rev-vdW-DF2, all of them were too strong. RPBE's error is mostly that of NH₃ and two alkanes, which it binds too weakly or not at all. In rev-vdW-DF2, 7 differences between them of over 0.2 eV (0.61 on average) were 25% off, and 100% had the right sign. So rev-vdW-DF2 missed our pass mark (0.2 eV and 25%, with differences under 50% off and 85% right in sign). Trends between faces are barely tested. No measured case had a halogen, a precursor or a large ligand, or was on Mo or a compound.", "That check is of clean faces. Among spectators only two values were checked, water's binding among O on Ru and CO's barrier to burning among O on Rh (with 0.44 of a layer, against the measured 0.5), and the mean absolute error was 0.18 eV (20% of the mean size) in rev-vdW-DF2, 0.33 (37%) in r²SCAN+rVV10, 0.18 (21%) in optB88-vdW and 0.27 (30%) in RPBE. These are too few for a pass.", "A lower arrangement may exist. A fragment that is no step's reactant has seldom had such a start.", "Of 161 random states and tops on covered faces, a search twice as long from another seed found one lower by over 0.1 eV for 29 (18%), by 1.12 eV at most, and only a higher one for 25. It found one for 1 of the 2 that had none.", "In 14 random cases with no spin in the narrower cells, VASP's r²SCAN+rVV10 gave the saddles' heights over their two ends within 0.008 eV of this program's on average (1.0% of their mean size), and 0.04 eV at worst."], "search": "The learned potential PET-MAD relaxed 128 starts, and then 64 changes to the lowest. Some were set aside, as a spectator rose out of contact with the slab (41 starts); a spectator broke up (8 starts); it bonded to a spectator (4 starts); it broke up (4 starts). Another learned potential relaxed the lowest again. DFT relaxed 4 of the proposed structures.", "reaction": "CH4(g) + SiH4(g) → SiH2CH3* + 1.5 H2(g)", "its_energy_eV": {"covered": {"rev-vdW-DF2": -0.46, "r²SCAN+rVV10": -0.45, "optB88-vdW": -0.53, "RPBE": 0.26, "range": "0.79 eV, 186% of their mean size (0.08 eV without RPBE)", "signs": "differ, but only by RPBE's"}, "clean": {"rev-vdW-DF2": -0.62, "r²SCAN+rVV10": -0.67, "optB88-vdW": -0.66, "RPBE": -0.16}}, "rise_from_the_clean_face_eV": {"rev-vdW-DF2": 0.17, "r²SCAN+rVV10": 0.22, "optB88-vdW": 0.13, "RPBE": 0.42, "range": "0.29 eV, 123% of their mean size (0.09 eV without RPBE)", "signs": "agree"}, "in_rev-vdW-DF2": {"bonded": "Si to 1 Si", "bonded_on_the_clean_face": "Si to 1 Si", "bonds_to_the_slab_Å": {"Si5–Si(s)": [2.37]}, "own_bonds_Å": {"C1–H2": 1.1, "C1–H3": 1.1, "C1–H4": 1.1, "C1–Si5": 1.89, "Si5–H6": 1.51, "Si5–H7": 1.5}, "bader_charge_e": 0.0, "bader_charges_e": {"C1": -0.71, "H2": 0.01, "H3": 0.01, "H4": 0.01, "Si5": 1.99, "H6": -0.66, "H7": -0.66}, "work_function_eV": {"the_layer_alone": 4.27, "with_it": 4.33}, "wavenumbers_cm-1": "66 81 120 138 155 274 432 581 649 675 834 859 909 1229 1396 1403 2077 2099 2934 3004 3017", "to_the_nearest_spectators_Å": ["Si5–H(l) 2.84", "Si5–H(l) 2.87", "H6–H(l) 3.66"], "structure_Å": "C1 0.00 0.00 2.68; H2 0.20 -0.18 3.74; H3 0.76 -0.53 2.08; H4 -0.98 -0.44 2.42; Si5 0.04 1.85 2.29; H6 -0.98 2.56 3.14; H7 1.39 2.39 2.69; Si(s) -0.32 2.23 -0.01; H(l) 0.74 4.60 2.39; H(l) -2.75 1.19 2.33; H(l) -3.36 5.28 2.51"}, "notes": ["Some of the clean face's values are from a cell of another width."], "run_times": ["a search for a fragment's layers with the learned potential PET-MAD (172 atoms): 1,796 s on 16 vCPUs (AMD EPYC).", "anneals by molecular dynamics, and relaxations with a learned potential, and not DFT (148 atoms): 67 s on one shared H100.", "relaxations with a learned potential, and not DFT, 2 runs (148 to 155 atoms): 2 to 3 s each on one shared H100.", "rev-vdW-DF2 relaxation of a slab in our DFT code, 8 runs (148 to 155 atoms): 180 to 809 s each on 16 vCPUs (AMD EPYC, Intel Xeon).", "rev-vdW-DF2 single point on a slab in our DFT code, with a search for lower electronic states, 3 runs (148 to 155 atoms): 31 to 280 s each on 16 vCPUs (AMD EPYC, Intel Xeon).", "a search for a fragment's poses with the learned potential PET-MAD (119 atoms): 214 s on 16 vCPUs (AMD EPYC).", "a search for a fragment's poses among spectators with the learned potential PET-MAD (155 atoms): 1,275 s on 16 vCPUs (Intel Xeon).", "r²SCAN+rVV10 single point on a slab in our DFT code, with a search for lower electronic states, 2 runs (148 to 155 atoms): 103 to 110 s each on 16 vCPUs (AMD EPYC).", "optB88-vdW single point on a slab in our DFT code, with a search for lower electronic states, 2 runs (148 to 155 atoms): 46 to 72 s each on 16 vCPUs (AMD EPYC, Intel Xeon).", "RPBE single point on a slab in our DFT code, with a search for lower electronic states, 2 runs (148 to 155 atoms): 46 to 124 s each on 16 vCPUs (AMD EPYC, Intel Xeon).", "rev-vdW-DF2 force constants of an adsorbate by finite differences in our DFT code, 2 runs (155 atoms): 459 to 556 s each on 16 vCPUs (AMD EPYC, Intel Xeon)."]}